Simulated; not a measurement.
{"formula": "MgZn3Sb3", "space_group": "R-3", "property": "band gap", "method": {"name": "HSE06, without phonons or spin–orbit coupling, but for the values that name the coupling", "program": "dft", "known_error": "In our tests HSE06 closed several narrow gaps, of up to 0.3 eV, and an optical one of 0.75 eV. A zero can also be false where the real crystal has a lower symmetry."}, "structure": {"cell": {"a": 7.349, "c": 21.882}, "sites": [["Mg", "6c", 0, 0, 0.1639], ["Zn", "18f", 0.0015, 0.3283, 0.9638], ["Sb", "18f", 0.001, 0.3396, 0.0879]], "relaxed_in": "r²SCAN", "starting_structure": "a calculated one from the Alexandria database"}, "values": {"band_gap_eV": 0.0, "band_gap_with_spin_orbit_eV": 0.0}, "ground_state": {"method": "r²SCAN", "program": "dft", "energy_above_hull_meV_per_atom": 46, "band_gap_eV": 0.0, "band_gap_with_spin_orbit_eV": 0.0, "magnetic_order": "none"}, "notes_on_the_results": {"notes": ["When HSE06 is made self-consistent with spin–orbit coupling, there is still no gap."]}, "run_times": {"this_property": ["HSE06 single point with band energies (14 atoms, 4×4×4 k-mesh, bands at 4 k-points): 78 s on 16 vCPUs (AMD EPYC).", "r²SCAN+SOC single point with band energies (14 atoms, 98 k-points, with a search for the band edges over many further k-points): 43 s on 16 vCPUs (AMD EPYC).", "HSE06+SOC single point with band energies (14 atoms, 4×4×4 k-mesh, bands at 2 k-points): 4.7 min on 32 vCPUs (AMD EPYC).", "Together these used 3.0 vCPU-hours."]}}